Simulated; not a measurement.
{"formula": "Ba8IrPt2In", "space_group": "P2/m", "property": "orbital make-up of the electronic states", "method": {"name": "r²SCAN, with Löwdin's projections of the states", "program": "our DFT code", "known_error": "In our tests on 61 crystals, our DFT code and VASP agreed within 0.05 eV on a centre and 1 point on a share nine times in ten, but another choice of orbitals often changes a share by 10 to 60% of itself, and typically moves a centre by 0.1 eV, or by 0.3 for an early metal's d and 0.7 for a metal's p."}, "notes": ["Our DFT code projects the states on free atoms' orbitals, made orthogonal by Löwdin's method, and our own script averages over energy, so counts and shares are approximate.", "A shell's centre is the mean energy of the middle 80% of its filled states, over all its element's atoms, and its marks are the means around their 10% and 90% points. Its count includes its share of the bonds, so a formally empty shell has one too.", "Energies are from the Fermi level, and states are counted down to −12 eV, or −17 for Ba 5p, In 5s and In 5p. A shell may have gaps between its marks, so its centre is a mean and needn't be a level. Weight in a distant band can pull a mark far out, and the centre too.", "Densities of states are of both spins, and are converged to about 5%, except beside narrow peaks and in dips. Those at the Fermi level are averaged over about 0.1 eV, so beside a steep edge they take in its tail.", "The rest of the states lies in shells that aren't named, such as most elements' outer s, or in no orbital, as between the atoms. Most metals' empty p shells aren't projected on, so their neighbours' counts and shares take in part of that weight.", "The empty d shell of Ba is projected on for the shares, and not for the counts.", "The d shell of Ba is wide enough to take in part of the neighbours' states, so its weight at the Fermi level can be too high."], "caution": "The crystal's structure or ground state is in some doubt; see the notes after the results.", "values": {"filled_shells": {"Ba 5p": {"electrons_per_atom": 6.0, "centre_eV": -14.15, "lower_mark_eV": -14.5, "upper_mark_eV": -13.9}, "Ir 5d": {"electrons_per_atom": 8.9, "centre_eV": -1.75, "lower_mark_eV": -2.0, "upper_mark_eV": -1.5}, "Pt 5d": {"electrons_per_atom": 9.6, "centre_eV": -2.83, "lower_mark_eV": -3.0, "upper_mark_eV": -2.6}, "In 5s": {"electrons_per_atom": 1.7, "centre_eV": -5.07, "lower_mark_eV": -5.3, "upper_mark_eV": -3.4}, "In 5p": {"electrons_per_atom": 3.1, "centre_eV": -0.78, "lower_mark_eV": -3.6, "upper_mark_eV": -0.2}}, "states_at_the_fermi_level_per_eV_per_atom": 0.58, "mean_states_per_eV_per_atom_in_ranges_from_the_fermi_level": {"−1.5 to 0 eV": 0.61, "−0.3 to 0 eV": 0.56, "0 to 0.3 eV": 0.55, "0 to 1.5 eV": 1.18}, "shares_at_the_fermi_level_percent": {"Ba 5d": 56, "In 5p": 14, "Ir 5d": 1, "Pt 5d": 1, "the rest": 27}, "states_at_the_fermi_level_per_eV_per_atom_of_its_element": {"Ba 5d": 0.49, "Ir 5d": 0.091, "Pt 5d": 0.044, "In 5s": 0.03, "In 5p": 0.99}}, "structure": {"cell": {"a": 7.549, "b": 9.703, "c": 7.599, "beta": 91.22}, "sites": [["Ba", "2m", 0.2833, 0, 0.6968], ["Ba", "2n", 0.3066, 0.5, 0.6667], ["Ba", "4o", 0.2128, 0.2206, 0.1908], ["Ir", "1a", 0, 0, 0], ["Pt", "2l", 0.5, 0.244, 0.5], ["In", "1b", 0, 0.5, 0]], "relaxed_in": "r²SCAN", "starting_structure": "a calculated one from the Alexandria database"}, "ground_state": {"method": "r²SCAN", "program": "our DFT code", "energy_above_hull_meV_per_atom": 68, "magnetic_order": "ferromagnetic", "kind_of_order_is_decided_in_this_method": false}, "notes_on_the_results": {"notes": ["Within 1.5 eV of the Fermi level the density of states, per eV and atom and averaged over about 0.1 eV, is highest (1.82) at +1.25 eV. Within 1.5 eV of the Fermi level it is lowest (0.061) at −1.30 eV.", "These states are calculated without spin–orbit coupling, which would split Ba 5p, In 5p, Ir 5d and Pt 5d.", "The remaining notes are on the crystal's structure and ground state.", "The magnetic order is undecided, since no order with opposed spins was tried. DFT often gives a metal weak moments that the real one lacks, so this one's may not be real."]}, "run_times": {"this_property": ["Our DFT code, r²SCAN single point with density of states, 8 runs (12 atoms, 567-point k-mesh for the density of states, spin-polarised): from 3.0 min (100 k-points) to 8.2 min (294 k-points) on 16 vCPUs (AMD EPYC), summing to 45 min.", "Of these, the runs added for the analysis of the shells (methods run: r²SCAN) used 6.3 vCPU-hours.", "Of these, the runs added for the analysis of the Fermi level (methods run: r²SCAN) used 5.8 vCPU-hours.", "A calculation may also rest on runs that weren't added for it."]}}